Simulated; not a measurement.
{"formula": "La3Co7Pd2", "space_group": "R-3m", "property": "magnetocrystalline anisotropy and orbital moments", "method": {"name": "r²SCAN with spin–orbit coupling, in the projected form, by second variation, summed by tetrahedra, without the spins' canting", "program": "dft", "known_error": "On 20 ferromagnetic metals in our tests, given their measured structures and orders, it had the measured easy direction for 16 and the anisotropy constant within a factor of two for 10, but another order can reverse its sign. r²SCAN has no unique form for spins that can tilt. On 60 random magnets with small cells, in the DFT code but with smearing, older PAW data and coarser k-meshes, the spin–orbit part in its multicollinear form, which we trust less, differed from the projected form's by a median of 21%, and had the other sign for 6."}, "notes": ["These values belong to the calculated collinear order, which may well not be the real one, and another order would have others.", "The anisotropy is for 0 K, and includes the dipolar energy. We haven't tested the orbital moments against measurements.", "The remaining notes are on the crystal's structure and ground state.", "r²SCAN puts the magnetic metals Cr, Fe and Co too low in energy beside many of their compounds, so one that has been made can seem unstable, most of all where that element is among its competing phases.", "r²SCAN can give a metal moments that are too large, or that the real one lacks, and can choose the wrong order."], "caution": "The crystal's structure or ground state is in some doubt; see the notes after the results.", "structure": {"cell": {"a": 5.062, "c": 27.008}, "sites": [["La", "3a", 0, 0, 0], ["La", "6c", 0, 0, 0.1385], ["Co", "3b", 0, 0, 0.5], ["Co", "18h", 0.1684, 0.8316, 0.2512], ["Pd", "6c", 0, 0, 0.3323]], "relaxed_in": "r²SCAN", "starting_structure": "a guess, made by putting other elements into a known structure and scaling its cell"}, "values": {"anisotropy_constant_MJ_per_m3": 1.27, "anisotropy_energy_meV_per_magnetic_atom": 0.23, "easy_axis": "c", "direction_is_clear_of_the_k_point_error": true, "spin_magnetisation_T": 0.11, "orbital_moments_μB": {"spins along c": {"La2": -0.015, "Co1": 0.074, "Co2": 0.084, "Pd": 0.004}, "spins along a": {"La2": -0.01, "Co1": 0.084, "Co2": 0.069, "Pd": 0.005}}}, "ground_state": {"method": "r²SCAN", "program": "dft", "energy_above_hull_meV_per_atom": 196, "magnetic_order": "ferrimagnetic", "kind_of_order_is_decided_in_this_method": false}, "notes_on_the_results": {"notes": ["In the calculated order, spins are parallel out to 2.56 Å, and opposed in half of the Co1–Co2 pairs at 2.70 Å. An element's sites are numbered as they come in the structure. The real crystal's pattern can be another.", "Spin–orbit coupling is added to the collinear state by second variation. In r²SCAN the spin moments within atomic spheres are La2 0.12 and −0.22; Co1 1.63; Co2 1.77 and −1.62; Pd 0.04 and 0.00 μB.", "The easy axis is c. Spins at right angles to it, along a, cost 0.227 meV per magnetic atom more, so K = 1.27 MJ/m³, to within about 0.04 from the k-points and how they are summed.", "In meV per magnetic atom, the energy along a less that along c is made of +0.261 from spin–orbit coupling in second variation with smearing, +0.000 from removing the smearing and −0.034 from the dipolar fields between the atoms (without a sample's shape). Half the change in each element's spin–orbit energy is La +0.055, Co +0.140, Pd +0.058. That splits what two elements cause together equally between them, and would add up to the first part if second order were exact.", "Orbital moments are means over a site's atoms, projected on orthogonalised (Löwdin) atomic orbitals, in second variation, and positive where parallel to the atom's spin.", "The anisotropy field 2|K|/M would be 30.1 T and the hardness 11.91, but no field, magnetic hardness or energy product is given as a value where μ₀M is under 0.2 T.", "The dipolar part is summed over the spin density of the run without spin–orbit coupling. It leaves out each atom's field on itself, taking an atom to be all the points that lie nearest to it.", "In its projected form, r²SCAN sees the spin density only along the direction that is being tested, so a tilt of the spins away from that direction has no exchange field. Symmetry lets the spins cant when they lie along some of these directions. The projected form leaves out the energy of that canting, which can exceed the whole anisotropy, and reverse its sign.", "The finest k-mesh has 6,912 points. The directions' energies are summed on it by tetrahedra, which have no smearing but converge more slowly with the k-mesh. The density, the spin and orbital moments and the elements' shares have a Gaussian smearing of 0.1 eV. The PAW data and the cutoff, of 561 eV, are the defaults of the DFT code.", "The remaining notes are on the crystal's structure and ground state.", "The magnetic order is undecided, since most of the net moment is that of Co spins, alone or in chains or layers, on which the other spins' couplings largely cancel, and no order was obtained that differs only in that these alternate.", "In its magnetic order, a distortion shifts atoms by up to 0.01 Å, which is averaged out in the structure that is given."]}, "run_times": {"this_property": ["r²SCAN single point (12 atoms, 256 k-points, spin-polarised): 2.5 min on 8 vCPUs (Intel Xeon).", "NumPy and SciPy, dipolar sum over the spin density: 11 s on 8 vCPUs (Intel Xeon).", "r²SCAN single point with force-theorem magnetic anisotropy, continued from the converged state, 2 runs (12 atoms, 256 k-points, spin-polarised): 10 min (2,048-point k-mesh for the non-self-consistent bands) and 19 min (6,912-point k-mesh for the non-self-consistent bands) on 8 vCPUs (Intel Xeon).", "Together these used 4.2 vCPU-hours."]}}